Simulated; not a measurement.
{"formula": "Ca2RhZn3", "space_group": "R-3m", "property": "surface energy and work function", "of": {"face": "(1 0 -1 1)", "terminations": ["Zn, with Ca at 0.56 Å beneath it as cut", "Ca, with RhZn2 at 1.64 Å beneath it as cut"]}, "method": {"name": "r²SCAN on a slab", "program": "dft", "known_error": "In our r²SCAN tests, work functions were 0.2 eV too low on average and up to 0.7 (37 faces of 16 crystals), and five elements' mean surface energies within 21% of measurement; compounds' are untested."}, "notes": ["The surface stress is rough: in our test on one face of a metal, it went from 0.8 to 1.9 N/m with the mesh and the thickness.", "The cut breaks 27.6 Ca–Zn (3.15 to 3.18 Å), 11.8 Ca–Ca (3.28 to 3.40 Å), 7.9 Ca–Rh (3.15 Å), 7.9 Zn–Zn (2.69 Å) and 3.9 Rh–Zn (2.71 Å) bonds per nm², for the two new faces together.", "The slab's two sides differ, so its energy and stress are their means, and any pair of numbers is in the order of the terminations.", "The slab is bare and stoichiometric. A learned potential (PET-OMat) chose its cut and starting positions, from which r²SCAN relaxed it, with its middle held. A reconstruction may have been missed, and no other thickness was tried."], "caution": "The crystal's structure or ground state is in some doubt; see the notes after the results.", "structure": {"cell": {"a": 5.382, "c": 13.322}, "sites": [["Ca", "6c", 0, 0, 0.3722], ["Rh", "3a", 0, 0, 0], ["Zn", "9d", 0.5, 0, 0.5]], "relaxed_in": "r²SCAN", "starting_structure": "a calculated one from the Alexandria database", "slab": {"atoms": 24, "thickness_A": 17.6, "surface_cell": {"a": 5.38, "b": 5.42, "gamma": 119.8}}}, "values": {"mean_surface_energy_J_per_m2": 0.87, "work_function_eV": [3.13, 2.14], "mean_tensile_surface_stress_averaged_over_directions_N_per_m": 2.0, "outer_atoms_move_out_from_slab_middle_A": [{"Zn": -0.28}, {"Ca": 0.01}]}, "ground_state": {"method": "r²SCAN", "program": "dft", "energy_above_hull_meV_per_atom": 25, "magnetic_order": "none"}, "notes_on_the_results": {"notes": ["Another cut of this face gives 0.84 J/m².", "The remaining notes are on the crystal's structure and ground state.", "The crystal lies 25 meV per atom above another structure of this formula, one built by analogy with a form of Ca₂RhAl₃, in space group P6_3/mmc."]}, "run_times": {"this_property": ["The learned potential PET-OMat, first guess at the structure, which DFT may not use (6 atoms): 8 s on 4 vCPUs (AMD EPYC).", "The learned potential PET-OMat, screening and relaxations of candidate slabs, 3 runs (at most 112 atoms): from 44 s (1 face) to 5.2 min (12 faces) on 16 vCPUs (AMD EPYC), summing to 6.8 min.", "r²SCAN relaxation in a fixed cell (24 atoms, 49 k-points, cell with vacuum, 4 steps): 1.7 min on 4 vCPUs (AMD EPYC 9R45).", "r²SCAN relaxation in a fixed cell (48 atoms, 28 k-points, cell with vacuum, 4 steps): 62 s on 16 vCPUs (AMD EPYC).", "r²SCAN relaxation in a fixed cell (48 atoms, 28 k-points, cell with vacuum, 5 steps): 5 s on one H100 GPU.", "r²SCAN single point, 3 runs (cell with vacuum): from 47 s (48 atoms, 55 k-points) to 67 s (48 atoms, 60 k-points) on 16 vCPUs (AMD EPYC), summing to 2.8 min.", "r²SCAN single point, 3 runs: from 35 s (6 atoms, 1,815 k-points) to 90 s (12 atoms, 900 k-points) on 4 vCPUs (AMD EPYC 9R45), summing to 3.2 min.", "r²SCAN relaxation in a fixed cell, 3 runs (cell with vacuum): from 29 s (24 atoms, 49 k-points, 4 steps) to 2.6 min (48 atoms, 28 k-points, 5 steps) on 16 vCPUs, summing to 3.8 min.", "r²SCAN single point, 4 runs: from 17 s (24 atoms, 121 k-points, cell with vacuum) to 2.2 min (48 atoms, 66 k-points, cell with vacuum) on 16 vCPUs, summing to 4.2 min.", "r²SCAN single point, 2 runs (6 atoms): 51 s (1,815 k-points) and 83 s (1,870 k-points) on 4 vCPUs (Intel Xeon).", "Together these used 5.5 vCPU-hours and 5 s of an H100.", "These runs were for 6 cuts of its faces together."]}}